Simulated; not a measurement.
{"material": "amorphous SiO₂/largely crystalline HfO₂ with an oxide layer of 75% Y and 25% B", "family": "dipole layers between amorphous silica and largely crystalline hafnia", "design": {"dopant": "Y", "codopant": "B", "share": 25}, "added_cations_1e14_per_cm2": {"B": 1.81, "Y": 5.44}, "method": "Learned potentials made this structure. NEP89 quenched the two films, and PET-MAD relaxed them, and then, with every mass set to 25 u, melted the middle of the stack at 5000 K, held it at 3200 K for 4.5 ps, cooled it to 1400 K in 9 ps and then to 100 K, and relaxed it. r²SCAN at 500 eV (PAW, Γ point, dipole correction) then relaxed it for up to 12 steps, towards 0.12 eV/Å. Atoms tagged 0 stayed where the potentials put them, and those tagged 2 moved as one body. The undoped stacks' and crystalline oxides' values were calculated beforehand in the DFT code, with the same PAW files. A threshold shift is the vacuum step of a blank, which is the same stack with a layer of HfO₂, less this stack's.", "check_against_measurements": "This method missed its check: for six elements, differences between mean shifts were 0.32 V off, where 0.25 was allowed and predicting no change gives 0.44. That supports a large change's direction, and not its size. The other quantities are unchecked. No measured shift was compared for B. Measured with Y alone, in other stacks: −0.14 V for 0.1 nm of its oxide, and −0.22 V for 0.7 nm (Zheng et al., IEEE Transactions on Electron Devices, 2022).", "limits": "There is no silicon channel, gate metal or fixed charge, and the layer was put at the interface by hand. The potentials have no explicit long-range electrostatics. PET-MAD's energies favour large dipoles more than r²SCAN's do, so it probably exaggerates differences between layers. The slab's free faces can set its gap. The melt's height is fixed by an assumed volume for each oxide, which the added thickness mostly repeats.", "note": "This is one small glass. Its step scatters from glass to glass by 0.6 to 1.2 V, depending on the layer, so only the mean of many is a prediction. A state's shares are as the DFT code divides it among the atoms, and another division would give other shares.", "zero_of_the_shifts": "The blank only adds HfO₂ to HfO₂, which should shift nothing, yet its vacuum step lies 0.26 ± 0.05 V from that of the stack with no layer, for an unknown cause. So the zero of these shifts is unsure by about that much, and those from the blank were mostly more negative than the measured ones.", "threshold_shift_of_all_cells_V": {"mean": -0.289, "standard_error": 0.069, "cells": 127, "mean_from_the_stack_with_no_layer": -0.021}, "r2SCAN": {"vacuum_step_hafnia_less_silica_eV": 0.557, "slab_gap_eV": 3.665, "highest_filled_state_shares": {"O": 0.96, "Si": 0.0, "Hf": 0.04, "Y": 0.0, "B": 0.0}, "lowest_empty_state_shares": {"O": 0.69, "Si": 0.29, "Hf": 0.01, "Y": 0.01, "B": 0.0}, "threshold_shift_V": -1.104, "largest_force_left_eV_per_angstrom": 0.605, "dopants": {"B": {"effective_coordination_number": 3.42, "oxygen_bond_angstrom": 1.429, "share_of_its_oxygens_on_Si": 0.14, "share_of_its_oxygens_on_Hf": 0.71}, "Y": {"effective_coordination_number": 5.06, "oxygen_bond_angstrom": 2.262, "share_of_its_oxygens_on_Si": 0.32, "share_of_its_oxygens_on_Hf": 0.72}}, "Si_O_Si_bridges": 42, "oxygens_on_one_Si": 11, "O_O_bonds": 0}, "structure_from_the_learned_potentials": {"cell_angstrom": [10.5, 10.5, 29.0], "elements": "O O Si Si O O O O O Si O O O Si Si Si O O Si O Si O O Si O Si O Si O O O O O O O Si Si O Si O Si Si Si O O O Si Si O Si O O O O Si O O Si O O O O O O Si O O O O O Si O Hf O O O O Hf Hf Hf O O O O O Hf O Hf O Hf O O O O Hf Hf O O Hf O O O Hf Hf Hf O O O O Hf O O Hf O O Hf Hf O O O O O O O O Hf O Hf O O O O Hf O O O Hf Hf O Hf O O Hf O O Y O Y O O Y Y O Y O O O O O O O Y B B", "tags": "01011100010100111110101100111011011000000010000101000001101110110101001122121222111121212111222212121112122211222112112212211112111212212221121211111111111111111111", "positions_angstrom": [[4.548, 9.423, 6.315], [9.897, 3.488, 9.503], [1.286, 8.733, 8.924], [0.801, 2.496, 9.81], [4.466, 2.237, 14.546], [3.325, 0.462, 10.302], [8.358, 1.677, 8.485], [8.595, 7.397, 7.779], [8.01, 4.345, 7.59], [4.845, 5.852, 10.201], [7.079, 8.586, 5.826], [0.866, 1.44, 11.03], [4.397, 6.359, 8.702], [4.321, 5.8, 7.206], [6.086, 6.903, 12.552], [1.976, 0.175, 11.162], [8.844, 8.512, 10.269], [8.309, 4.023, 11.457], [9.515, 4.807, 10.794], [0.946, 1.65, 8.467], [9.356, 7.363, 9.227], [2.76, 8.645, 8.237], [5.876, 1.24, 9.689], [3.401, 3.16, 15.386], [8.089, 6.135, 5.599], [7.242, 4.876, 6.246], [7.416, 7.829, 12.434], [4.298, 1.64, 9.788], [5.098, 7.378, 13.749], [6.336, 0.711, 5.343], [5.407, 7.093, 11.064], [3.502, 5.374, 10.978], [6.229, 2.314, 7.383], [6.384, 5.271, 12.748], [6.498, 2.481, 12.081], [0.662, 1.818, 6.856], [0.393, 9.435, 6.249], [3.767, 2.085, 8.317], [6.037, 2.273, 5.785], [2.039, 2.406, 6.281], [8.977, 3.139, 8.054], [6.831, 1.205, 8.383], [6.731, 0.917, 12.638], [0.237, 0.528, 5.95], [6.647, 10.227, 7.762], [4.456, 2.57, 5.644], [3.451, 2.866, 6.9], [8.439, 8.934, 11.819], [1.895, 8.942, 5.808], [2.952, 3.865, 11.204], [9.952, 2.892, 6.772], [6.951, 3.549, 5.274], [3.434, 4.455, 7.182], [9.718, 8.455, 5.656], [8.378, 7.651, 6.191], [4.131, 2.819, 10.857], [1.866, 3.654, 9.987], [3.227, 8.516, 6.663], [5.368, 0.066, 12.641], [0.191, 5.178, 11.746], [2.214, 10.445, 12.729], [3.613, 6.975, 6.335], [2.384, 3.669, 12.654], [5.96, 4.627, 10.304], [6.135, 9.835, 6.265], [8.931, 5.923, 9.818], [0.512, 7.299, 9.101], [9.811, 8.822, 12.726], [0.296, 9.447, 7.862], [5.799, 5.492, 6.639], [6.706, 4.04, 11.682], [1.326, 9.42, 10.371], [1.411, 0.096, 22.197], [5.246, 8.85, 21.718], [1.121, 7.088, 19.988], [0.042, 0.1, 23.67], [0.549, 6.894, 16.936], [9.248, 1.846, 23.297], [1.41, 7.096, 22.196], [9.248, 8.844, 23.3], [10.472, 4.734, 14.986], [10.46, 9.862, 15.911], [1.131, 0.128, 20.133], [6.648, 0.174, 20.104], [5.291, 7.099, 23.676], [2.632, 2.765, 18.564], [8.103, 0.096, 23.725], [6.052, 1.688, 15.623], [2.523, 1.846, 21.913], [1.862, 6.319, 18.332], [3.779, 2.608, 16.881], [6.68, 7.886, 16.211], [0.043, 7.099, 23.67], [8.102, 3.596, 23.724], [3.995, 8.845, 23.301], [6.659, 7.096, 22.202], [6.325, 1.865, 17.78], [10.496, 5.352, 21.712], [10.424, 1.746, 19.611], [7.771, 1.846, 21.913], [9.057, 4.827, 17.29], [1.628, 4.422, 17.685], [5.292, 5.386, 19.533], [1.41, 3.596, 22.196], [9.233, 0.545, 16.96], [8.102, 7.095, 23.726], [5.291, 0.098, 23.674], [7.772, 5.347, 21.913], [9.075, 2.424, 18.161], [5.492, 1.841, 19.591], [7.773, 8.845, 21.914], [5.291, 3.598, 23.676], [3.995, 5.346, 23.302], [6.248, 5.385, 17.749], [1.003, 1.697, 17.86], [3.996, 1.845, 23.303], [7.147, 8.838, 19.36], [1.258, 3.238, 20.044], [10.496, 8.85, 21.713], [5.245, 5.351, 21.718], [6.924, 3.443, 15.869], [0.042, 3.597, 23.668], [2.85, 3.597, 23.724], [4.179, 3.637, 19.544], [3.828, 6.312, 18.494], [7.429, 3.701, 17.744], [6.669, 3.653, 19.871], [6.66, 0.095, 22.202], [6.462, 7.099, 20.055], [9.423, 10.476, 18.94], [3.763, 1.02, 19.029], [2.851, 0.096, 23.724], [0.248, 8.925, 19.485], [10.496, 1.851, 21.711], [2.524, 8.846, 21.91], [9.795, 1.915, 15.593], [9.247, 5.346, 23.298], [6.659, 3.596, 22.202], [5.244, 1.851, 21.718], [0.051, 3.583, 16.502], [2.534, 10.191, 15.472], [2.85, 7.096, 23.723], [1.401, 8.413, 15.92], [2.523, 5.346, 21.911], [5.744, 9.139, 17.993], [3.678, 9.944, 17.474], [7.242, 1.116, 14.165], [4.94, 6.375, 15.982], [7.546, 10.135, 16.664], [1.817, 2.76, 15.202], [1.005, 0.9, 14.469], [4.129, 9.488, 13.919], [7.87, 10.469, 11.84], [1.389, 5.292, 13.624], [3.331, 7.803, 16.078], [1.743, 8.865, 18.061], [5.316, 10.039, 15.821], [3.542, 4.778, 15.213], [8.9, 8.063, 18.67], [9.289, 7.503, 14.679], [1.042, 7.707, 13.994], [8.746, 6.898, 16.643], [10.141, 7.986, 13.79], [6.378, 9.241, 16.576]]}, "structure_after_r2SCAN": {"cell_angstrom": [10.5, 10.5, 29.0], "elements": "O O Si Si O O O O O Si O O O Si Si Si O O Si O Si O O Si O Si O Si O O O O O O O Si Si O Si O Si Si Si O O O Si Si O Si O O O O Si O O Si O O O O O O Si O O O O O Si O Hf O O O O Hf Hf Hf O O O O O Hf O Hf O Hf O O O O Hf Hf O O Hf O O O Hf Hf Hf O O O O Hf O O Hf O O Hf Hf O O O O O O O O Hf O Hf O O O O Hf O O O Hf Hf O Hf O O Hf O O Y O Y O O Y Y O Y O O O O O O O Y B B", "tags": "01011100010100111110101100111011011000000010000101000001101110110101001122121222111121212111222212121112122211222112112212211112111212212221121211111111111111111111", "positions_angstrom": [[4.548, 9.423, 6.315], [9.895, 3.527, 9.479], [1.286, 8.733, 8.924], [0.796, 2.528, 9.787], [4.489, 2.637, 14.34], [3.331, 0.463, 10.239], [8.358, 1.677, 8.485], [8.595, 7.397, 7.779], [8.01, 4.345, 7.59], [4.832, 5.885, 10.212], [7.079, 8.586, 5.826], [0.855, 1.464, 10.994], [4.397, 6.359, 8.702], [4.321, 5.8, 7.206], [6.059, 7.14, 12.454], [1.985, 0.214, 11.117], [8.78, 8.682, 10.093], [8.415, 4.205, 11.531], [9.575, 4.936, 10.743], [0.946, 1.65, 8.467], [9.347, 7.438, 9.21], [2.76, 8.645, 8.237], [5.894, 1.262, 9.693], [3.644, 3.854, 15.013], [8.089, 6.135, 5.599], [7.242, 4.876, 6.246], [7.374, 8.078, 12.283], [4.316, 1.648, 9.784], [5.058, 7.686, 13.587], [6.336, 0.711, 5.343], [5.327, 7.201, 10.987], [3.504, 5.346, 11.016], [6.229, 2.314, 7.383], [6.458, 5.54, 12.712], [6.596, 2.705, 12.144], [0.662, 1.818, 6.856], [0.393, 9.435, 6.249], [3.767, 2.085, 8.317], [6.037, 2.273, 5.785], [2.039, 2.406, 6.281], [8.977, 3.139, 8.054], [6.831, 1.205, 8.383], [6.88, 1.133, 12.637], [0.237, 0.528, 5.95], [6.647, 10.227, 7.762], [4.456, 2.57, 5.644], [3.451, 2.866, 6.9], [8.423, 9.134, 11.646], [1.895, 8.942, 5.808], [2.933, 3.816, 11.183], [9.952, 2.892, 6.772], [6.951, 3.549, 5.274], [3.434, 4.455, 7.182], [9.718, 8.455, 5.656], [8.378, 7.651, 6.191], [4.157, 2.821, 10.861], [1.92, 3.632, 9.899], [3.227, 8.516, 6.663], [5.496, 0.34, 12.602], [0.379, 5.34, 11.461], [2.302, 10.596, 12.666], [3.613, 6.975, 6.335], [2.238, 3.605, 12.58], [6.002, 4.723, 10.337], [6.135, 9.835, 6.265], [8.869, 6.03, 9.829], [0.512, 7.299, 9.101], [9.834, 8.938, 12.405], [0.296, 9.447, 7.862], [5.799, 5.492, 6.639], [6.803, 4.257, 11.727], [1.339, 9.436, 10.358], [1.765, 0.579, 21.787], [5.6, 9.333, 21.308], [1.536, 7.657, 19.601], [0.397, 0.582, 23.26], [0.403, 7.562, 16.864], [9.602, 2.328, 22.887], [1.765, 7.579, 21.786], [9.602, 9.327, 22.89], [10.87, 5.242, 14.609], [10.494, 10.481, 15.538], [1.449, 0.554, 19.713], [6.922, 0.713, 19.695], [5.645, 7.582, 23.266], [2.994, 3.643, 18.123], [8.457, 0.578, 23.316], [6.12, 2.233, 15.401], [2.877, 2.329, 21.504], [2.204, 7.095, 17.807], [4.388, 4.069, 16.489], [6.484, 8.262, 15.908], [0.398, 7.581, 23.261], [8.457, 4.079, 23.314], [4.35, 9.327, 22.891], [7.014, 7.579, 21.792], [6.803, 2.236, 17.361], [10.85, 5.834, 21.303], [10.899, 2.216, 19.142], [8.125, 2.329, 21.504], [9.284, 5.371, 16.826], [1.821, 5.165, 17.297], [5.666, 5.866, 19.179], [1.765, 4.079, 21.786], [9.175, 1.065, 16.564], [8.456, 7.578, 23.317], [5.646, 0.58, 23.265], [8.126, 5.83, 21.503], [9.443, 2.96, 17.764], [5.797, 2.394, 19.202], [8.128, 9.328, 21.504], [5.646, 4.08, 23.266], [4.349, 5.828, 22.892], [6.66, 5.911, 17.378], [1.553, 2.326, 17.526], [4.35, 2.327, 22.893], [7.208, 9.382, 18.967], [1.656, 3.783, 19.646], [10.851, 9.333, 21.304], [5.599, 5.833, 21.309], [7.159, 3.888, 15.45], [0.397, 4.08, 23.259], [3.205, 4.08, 23.314], [4.537, 4.105, 19.34], [4.147, 6.591, 18.119], [7.757, 4.195, 17.321], [7.027, 4.116, 19.402], [7.014, 0.578, 21.793], [6.706, 7.554, 19.676], [9.862, 11.015, 18.321], [4.14, 1.804, 18.291], [3.205, 0.578, 23.315], [0.388, 9.336, 19.158], [10.85, 2.334, 21.302], [2.878, 9.329, 21.5], [10.062, 2.46, 15.288], [9.601, 5.828, 22.888], [7.014, 4.079, 21.792], [5.599, 2.334, 21.308], [0.321, 4.152, 16.177], [2.632, 10.497, 15.287], [3.204, 7.578, 23.314], [1.215, 8.877, 15.606], [2.877, 5.829, 21.502], [5.58, 9.449, 17.794], [3.65, 10.477, 17.291], [7.425, 1.327, 14.179], [4.95, 6.619, 15.842], [7.664, 10.116, 16.83], [2.152, 3.277, 15.243], [1.315, 1.519, 14.284], [4.236, 9.782, 13.86], [7.956, 10.7, 11.756], [1.708, 5.793, 13.21], [3.066, 7.834, 15.991], [1.858, 9.328, 17.695], [5.43, 10.549, 15.7], [3.654, 5.338, 14.34], [9.041, 8.567, 18.617], [9.523, 8.121, 14.644], [1.147, 8.046, 13.667], [8.67, 7.467, 16.552], [10.26, 8.323, 13.55], [6.305, 9.574, 16.442]]}, "run_times": ["melt and quench of 2 cells with the learned potential PET-MAD, 64 runs (164 atoms): 1,966 to 5,581 s each on 4 vCPUs (AMD EPYC, Intel Xeon).", "r²SCAN relaxation, 127 runs (164 atoms): 121 to 955 s each on 16 vCPUs (AMD EPYC, Intel Xeon).", "HSE06 single point, 4 runs (164 atoms): 541 to 671 s each on 16 vCPUs (AMD EPYC)."]}